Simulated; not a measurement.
{"formula": "RbAuPo", "space_group": "Pmma", "property": "Mössbauer parameters", "of": {"nucleus": "197Au"}, "method": {"name": "r²SCAN+rVV10", "program": "dft", "known_error": "Those of linear gold(I) were 11 to 38% too small, and those of square-planar gold(III) up to 1.9 mm/s off, most of all where the measured one is near zero."}, "notes": ["Spin–orbit coupling is left out, which can move the gradients at and beside Au and Po. In our tests it moved some heavy elements' by next to nothing, and Bi's in Bi₂Se₃ by over half.", "The remaining notes are on the crystal's structure and ground state.", "Nearly all the compounds of Po from which the hull is built are copies of like elements' compounds, so a missing competing phase is likelier than usual.", "The ground state's two gaps alone don't show whether spin–orbit coupling has inverted the bands.", "Without spin–orbit coupling, the gap in r²SCAN+rVV10 of a compound of Pb, Bi or Po can be far wider than the real one, as it is in PbTe and Bi₂Te₃.", "With spin–orbit coupling a gap in r²SCAN+rVV10 is usually too narrow, unless the bands are inverted, so it needn't be nearer the real one than the gap without."], "values": {"sites": {"Au": {"isomer_shift_mm_per_s": null, "quadrupole_splitting_mm_per_s": -4.11, "Vzz_1e21_V_per_m2": -36.2, "asymmetry": 0.66, "Vzz_axis": "towards a neighbouring Po"}}}, "structure": {"cell": {"a": 5.766, "b": 5.204, "c": 7.409}, "sites": [["Rb", "2e", 0.25, 0, 0.2744], ["Au", "2b", 0, 0.5, 0], ["Po", "2f", 0.25, 0.5, 0.688]], "relaxed_in": "r²SCAN+rVV10", "starting_structure": "a calculated one, made by putting other elements into a structure from the Materials Project or the Crystallography Open Database, with its cell estimated from like compounds, by learned potentials and a fit to DFT's volumes"}, "ground_state": {"method": "r²SCAN+rVV10", "program": "dft", "energy_above_hull_meV_per_atom": 0, "magnetic_order": "none"}, "notes_on_the_results": {"notes": ["The parameters are for atoms at rest. Velocities are for the γ ray of 77.3 keV. The splitting has the sign of eQVzz, for the ground level's tabulated quadrupole moment Q of +547 mb (Stone, IAEA, INDC(NDS)-0833, 2021).", "At Au the isomer shift comes out as +2.40 mm/s.", "By Löwdin's projections in the DFT code, Au's d orbitals hold 9.80 electrons, and dxy + dx²−y² − (dxz + dyz)/2 − dz² is +0.13, with z along the axis of Vzz. These counts move charge from anions to cations, so they compare only between sites with like neighbours, and to about 0.03 electron. A positive imbalance makes Vzz more positive, but uneven p orbitals, which aren't counted, often outweigh it.", "The isomer shift is against a source in Pt, from the density at the nucleus by a straight line that is fitted to the measured shifts of 12 sites. It misses those by nearly a fifth of their range, so the shift isn't given as a value."]}, "run_times": {"this_property": ["r²SCAN+rVV10 single point with electric field gradients (6 atoms, 180 k-points): 16 s on 4 vCPUs (Intel Xeon).", "r²SCAN+rVV10 single point (6 atoms, 180 k-points): 25 s on 4 vCPUs (Intel Xeon).", "Together these used 2.7 vCPU-minutes."]}}